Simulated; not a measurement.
{"formula": "Sr2MoO4", "space_group": "Immm", "property": "core-level shift in X-ray photoemission", "of": {"line": "O 1s", "reference": "IrO₂, in space group 136"}, "method": {"name": "r²SCAN without a U or spin–orbit coupling, with a core electron taken out of one atom in a supercell of 42 atoms, and the valence electrons relaxed (ΔSCF). Our own script subtracts the reference crystal's result", "program": "VASP 6.6.1", "known_error": "Our only tests on magnets were ten lines of Fe, Co, Ni, NiO, Co₃Sn₂S₂, CuBi₂O₄ and VN (to which r²SCAN gives moments), of which divalent Cu's lay 1.5 eV below the measured one, and the others from 0.7 below to 0.4 above, while in ionic oxides without moments most lines were about 1 eV too high."}, "notes": ["The spins were started in the crystal's antiferromagnetic order, but without its U. The reference, IrO₂, is calculated with no moments allowed, so any shift includes what the moments themselves do.", "The sites of O are numbered as the structure lists them, and a value without a site is the mean over its atoms.", "A positive shift is a higher binding energy than the reference's. The initial-state part is from the level's depth in the ground state, and the screening part is positive where the hole is screened less well than in the reference. Satellites, vibrations and surfaces are left out.", "The level's depth is from the crystal's own cell, and the screening part from two runs of the supercell with the same settings, with the hole and without. There the hole's atom is a species of its own, and the others may have softer PAW files.", "The reference was calculated at its measured structure.", "The remaining notes are on the crystal's structure and ground state.", "r²SCAN+U can choose the wrong magnetic order, or give one to a crystal that really has none.", "With a U, an order of the d orbitals can distort a crystal far more than it really does."], "caution": "Some of these results are doubtful; see the notes after them.", "values": {"binding_energy_from_the_fermi_level_eV": 529.78, "binding_energy_shift_eV": -0.22, "initial_state_part_eV": -0.77, "screening_part_eV": 0.55, "binding_energy_from_the_fermi_level_by_site_eV": {"O1": 530.55, "O2": 530.15, "O3": 529.21}, "binding_energy_shift_by_site_eV": {"O1": 0.55, "O2": 0.15, "O3": -0.79}, "initial_state_part_by_site_eV": {"O1": 0.07, "O2": -0.46, "O3": -1.34}, "screening_part_by_site_eV": {"O1": 0.48, "O2": 0.61, "O3": 0.55}, "counted_from": "the Fermi level", "reference_counted_from": "the Fermi level"}, "structure": {"cell": {"a": 3.89, "b": 4.021, "c": 12.801}, "sites": [["Sr", "4i", 0, 0, 0.352], ["Mo", "2a", 0, 0, 0], ["O", "2b", 0, 0.5, 0.5], ["O", "2d", 0.5, 0, 0.5], ["O", "4i", 0, 0, 0.1632]], "relaxed_in": "r²SCAN+U (U = 2.7 eV on Mo)", "starting_structure": "a calculated one from the Materials Project"}, "ground_state": {"method": "r²SCAN+U", "program": "our DFT code", "energy_above_hull_meV_per_atom": 6, "magnetic_order": "antiferromagnetic", "kind_of_order_is_decided_in_this_method": false}, "notes_on_the_results": {"notes": ["A magnetic oxide or halide that has no gap here may be a false metal, whose orbitals can rearrange throughout the supercell once the hole lowers the symmetry, and so make the hole too cheap. A cell of 14 atoms gives the same cost within 0.2 eV, which shows no sign of such a rearrangement. It doesn't tell whether the real crystal has a gap.", "The crystal has too few states at the Fermi level to take the hole's electron, so the supercell is left charged, with no correction for that. The energies may be too low by 0.1 to 0.3 eV.", "The remaining notes are on the crystal's structure and ground state.", "The crystal's relaxation began in space group I4/mmm with 7 atoms in the primitive cell, and didn't keep that symmetry.", "The magnetic order is undecided, since the states that were compared may fill their orbitals differently.", "Against the structure on which the magnetic orders were first compared, the lowest one's relaxation strains the crystal by up to 1.7%.", "The crystal comes out as a metal with its U, which suits insulators: a U favours moments, and an order of charges or orbitals that would open a gap can be missed."]}, "run_times": {"this_property": ["VASP, r²SCAN ground state with its core levels, 2 runs: 61 s (6 atoms, 1,408 k-points) and 19 min (14 atoms, 480 k-points, spin-polarised) on 16 vCPUs (AMD EPYC).", "VASP, r²SCAN ΔSCF core-level binding energy from a ground state and a core-hole run, 10 runs: from 1.9 min (14 atoms, 120 k-points, spin-polarised) to 26 min (42 atoms, 45 k-points, spin-polarised) on 16 vCPUs, summing to 2.0 h.", "Together these used 38 vCPU-hours.", "Its runs, timed or not, include those on its reference."]}}